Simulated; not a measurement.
{"material": "GaN/In₀.₀₆₂₅Al₀.₉₃₇₅N on GaN(0001)", "family": "junctions of wurtzite nitrides and oxides", "design": {"substrate": "GaN", "face": "0001", "first": "GaN", "second": "In0.0625Al0.9375N"}, "junction": "GaN/In₀.₀₆₂₅Al₀.₉₃₇₅N on GaN(0001)", "substrate": "GaN", "face": "0001", "method": "VASP. Each layer is strained to the substrate's lattice and relaxed in r²SCAN+rVV10. Its band edges are HSE06's, plus the shift that spin–orbit coupling gives the valence edge in r²SCAN. A superlattice of the two, relaxed in r²SCAN, lines them up. An alloy's conduction edge is the centre of its lowest unfolded valley.", "check_against_measurements": {"summary": "Against ten measured wurtzite junctions, all with GaN or ZnO as one side, changes in the barrier for holes were worse than predicting none. That comes from ScAlN on GaN, which missed a second-hand value (Jin et al., 2020, as quoted by Lonergan et al., 2026) by 0.79 eV. Our DFT code gives the same barrier within 0.01, and the cause is unchecked. Scandium was left out of these rules after that was seen. The other nine missed by 0.07 on average, where their measured barriers average only 0.11 and none is over 0.25, so they miss the bar too. Of four barriers for electrons, two came out at about half the measured value, and one at over twice it. Larger barriers are unchecked, and the gaps weren't scored.", "properties": {"barrier for electrons": {"bar": "missed, with only four measured junctions against the six needed, which were 0.18 eV off on barriers that average 0.33", "least_change_taken_as_resolved": "0.35 eV"}, "barrier for holes": {"bar": "missed, with an error in a change of 0.25 eV, or 0.09 without one junction with scandium, where predicting no change has 0.17 and the bar is half of that", "least_change_taken_as_resolved": "0.35 eV"}}, "failed": {"barrier for holes, counting one junction with scandium, which was then left out of the family": "an error in a change of 0.25 eV, against a bar of 0.09 and 0.17 for predicting no change"}}, "limits": "The atoms are at rest and the interfaces abrupt. Each layer is taken as coherent and uniform, whether or not it could be grown so. This method's gaps are mostly too small, by up to about 0.3 eV in cubic III–V compounds, 0.5 in cubic II–VI ones and 0.9 in ZnO, so it can close a narrow gap that is really open. On this polar face the layers' polarisation gives them fields. The barriers are the steps at the interfaces, without those. An alloy's small cell can split its top valence bands without any strain, which lifts its valence edge. The small cell also mixes the valleys, so the conduction edge can lie 0.3 eV above the cell's lowest level, and is then uncertain by about 0.1. The line-up is the mean over two cuts of the alloy's cell, of which the first is shown.", "definition": "A barrier is the step in energy that a carrier meets in passing from the first layer into the second, as the mean of the superlattice's two interfaces. For electrons it is the second layer's conduction edge less the first's, and for holes the first layer's valence edge less the second's.", "barriers_eV": {"HSE06": {"electrons": 0.978, "holes": 0.515}, "HSE06 with spin–orbit coupling": {"electrons": 0.978, "holes": 0.517}}, "alignment_as_calculated": "of type I, with both carriers in the first layer", "fields_along_0001_in_the_superlattices_layers_MV_per_cm": [-4.4, 5.0], "first_layer": {"material": "GaN", "cell": "four atoms", "unstrained_a_by_Vegards_law_A": 3.182, "mean_strain_in_plane_percent": 0.0, "strain_along_growth_axis_percent": -0.0, "mean_tensile_stress_in_plane_GPa": 0.0, "mean_bond_lengths_A": {"Ga–N": 1.947}, "band_gap_eV": {"HSE06": 3.224, "HSE06 with spin–orbit coupling": 3.223}, "HSE06_valleys_above_conduction_edge_eV": {"Γ": [-0.0], "U": [2.18, 2.18, 2.18], "K": [3.11], "M": [3.15, 3.15, 3.15]}, "r2SCAN_splitting_of_top_two_valence_bands_eV": 0.004, "structure_before_relaxing": {"cell_A": [[3.182, 0.0, 0.0], [-1.591, 2.756, 0.0], [0.0, 0.0, 5.181]], "symbols": ["Ga", "N", "Ga", "N"], "positions_A": [[0.0, 1.837, 1.295], [0.0, 1.837, 3.238], [1.591, 0.919, 3.886], [1.591, 0.919, 0.648]]}, "structure_after_relaxing": {"cell_A": [[3.182, 0.0, 0.0], [-1.591, 2.756, 0.0], [0.0, 0.0, 5.181]], "symbols": ["Ga", "N", "Ga", "N"], "positions_A": [[0.0, 1.837, 1.291], [0.0, 1.837, 3.243], [1.591, 0.919, 3.881], [1.591, 0.919, 0.652]]}}, "second_layer": {"material": "In0.0625Al0.9375N", "cell": "one special quasirandom structure of 32 atoms", "unstrained_a_by_Vegards_law_A": 3.129, "mean_strain_in_plane_percent": 1.69, "strain_along_growth_axis_percent": -0.89, "mean_tensile_stress_in_plane_GPa": 7.5, "mean_bond_lengths_A": {"Al–N": 1.911, "In–N": 2.098}, "band_gap_eV": {"HSE06": 4.718, "HSE06 with spin–orbit coupling": 4.718}, "HSE06_valleys_above_conduction_edge_eV": {"Γ": [0.0], "U": [1.27, 1.27, 1.27], "K": [1.58], "M": [1.94, 1.94, 1.94]}, "r2SCAN_splitting_of_top_two_valence_bands_by_strain_and_the_cells_low_symmetry_eV": 0.14, "structure_before_relaxing": {"cell_A": [[6.364, 0.0, 0.0], [-3.182, 5.511, 0.0], [0.0, 0.0, 9.933]], "symbols": ["In", "N", "Al", "N", "Al", "N", "Al", "N", "Al", "N", "Al", "N", "Al", "N", "Al", "N", "Al", "N", "Al", "N", "Al", "N", "Al", "N", "Al", "N", "Al", "N", "Al", "N", "Al", "N"], "positions_A": [[0.0, 1.837, 1.242], [0.0, 1.837, 3.104], [1.591, 0.919, 3.725], [1.591, 0.919, 0.621], [0.0, 1.837, 6.208], [0.0, 1.837, 8.071], [1.591, 0.919, 8.692], [1.591, 0.919, 5.588], [-1.591, 4.593, 1.242], [-1.591, 4.593, 3.104], [0.0, 3.674, 3.725], [0.0, 3.674, 0.621], [-1.591, 4.593, 6.208], [-1.591, 4.593, 8.071], [0.0, 3.674, 8.692], [0.0, 3.674, 5.588], [3.182, 1.837, 1.242], [3.182, 1.837, 3.104], [4.773, 0.919, 3.725], [4.773, 0.919, 0.621], [3.182, 1.837, 6.208], [3.182, 1.837, 8.071], [4.773, 0.919, 8.692], [4.773, 0.919, 5.588], [1.591, 4.593, 1.242], [1.591, 4.593, 3.104], [3.182, 3.674, 3.725], [3.182, 3.674, 0.621], [1.591, 4.593, 6.208], [1.591, 4.593, 8.071], [3.182, 3.674, 8.692], [3.182, 3.674, 5.588]]}, "structure_after_relaxing": {"cell_A": [[6.364, 0.0, 0.0], [-3.182, 5.511, 0.0], [0.0, 0.0, 9.945]], "symbols": ["In", "N", "Al", "N", "Al", "N", "Al", "N", "Al", "N", "Al", "N", "Al", "N", "Al", "N", "Al", "N", "Al", "N", "Al", "N", "Al", "N", "Al", "N", "Al", "N", "Al", "N", "Al", "N"], "positions_A": [[-0.0, 1.837, 1.216], [-0.0, 1.837, 3.35], [1.608, 0.909, 3.757], [1.719, 0.845, 0.572], [-0.0, 1.837, 6.182], [-0.0, 1.837, 8.109], [1.61, 0.907, 8.631], [1.604, 0.911, 5.653], [-1.579, 4.6, 1.208], [-1.586, 4.596, 3.134], [-0.0, 3.694, 3.757], [0.0, 3.822, 0.572], [-1.6, 4.588, 6.194], [-1.604, 4.585, 8.084], [0.0, 3.697, 8.631], [-0.0, 3.689, 5.653], [3.182, 1.823, 1.208], [3.182, 1.831, 3.134], [4.756, 0.909, 3.757], [4.645, 0.845, 0.572], [3.182, 1.847, 6.194], [3.182, 1.853, 8.084], [4.754, 0.907, 8.631], [4.76, 0.911, 5.653], [1.579, 4.6, 1.208], [1.586, 4.596, 3.134], [3.182, 3.674, 3.692], [3.182, 3.674, 0.655], [1.6, 4.588, 6.194], [1.604, 4.585, 8.084], [3.182, 3.674, 8.674], [3.182, 3.674, 5.6]]}}, "superlattice_before_relaxing": {"cell_A": [[6.364, 0.0, 0.0], [-3.182, 5.511, 0.0], [0.0, 0.0, 30.46]], "symbols": ["Ga", "N", "Ga", "N", "Ga", "N", "Ga", "N", "Ga", "N", "Ga", "N", "Ga", "N", "Ga", "N", "Ga", "N", "Ga", "N", "Ga", "N", "Ga", "N", "Ga", "N", "Ga", "N", "Ga", "N", "Ga", "N", "Ga", "N", "Ga", "N", "Ga", "N", "Ga", "N", "Ga", "N", "Ga", "N", "Ga", "N", "Ga", "N", "In", "N", "Al", "N", "Al", "N", "Al", "N", "Al", "N", "Al", "N", "Al", "N", "Al", "N", "Al", "N", "Al", "N", "Al", "N", "Al", "N", "Al", "N", "Al", "N", "Al", "N", "Al", "N", "In", "N", "Al", "N", "Al", "N", "Al", "N", "Al", "N", "Al", "N", "Al", "N", "Al", "N"], "positions_A": [[0.0, 1.837, 1.291], [-0.0, 1.837, 3.243], [1.591, 0.919, 3.881], [1.591, 0.919, 0.652], [0.0, 1.837, 6.471], [-0.0, 1.837, 8.423], [1.591, 0.919, 9.062], [1.591, 0.919, 5.833], [0.0, 1.837, 11.652], [-0.0, 1.837, 13.604], [1.591, 0.919, 14.243], [1.591, 0.919, 11.014], [-1.591, 4.593, 1.291], [-1.591, 4.593, 3.243], [-0.0, 3.674, 3.881], [0.0, 3.674, 0.652], [-1.591, 4.593, 6.471], [-1.591, 4.593, 8.423], [-0.0, 3.674, 9.062], [0.0, 3.674, 5.833], [-1.591, 4.593, 11.652], [-1.591, 4.593, 13.604], [-0.0, 3.674, 14.243], [0.0, 3.674, 11.014], [3.182, 1.837, 1.291], [3.182, 1.837, 3.243], [4.773, 0.919, 3.881], [4.773, 0.919, 0.652], [3.182, 1.837, 6.471], [3.182, 1.837, 8.423], [4.773, 0.919, 9.062], [4.773, 0.919, 5.833], [3.182, 1.837, 11.652], [3.182, 1.837, 13.604], [4.773, 0.919, 14.243], [4.773, 0.919, 11.014], [1.591, 4.593, 1.291], [1.591, 4.593, 3.243], [3.182, 3.674, 3.881], [3.182, 3.674, 0.652], [1.591, 4.593, 6.471], [1.591, 4.593, 8.423], [3.182, 3.674, 9.062], [3.182, 3.674, 5.833], [1.591, 4.593, 11.652], [1.591, 4.593, 13.604], [3.182, 3.674, 14.243], [3.182, 3.674, 11.014], [-0.0, 1.837, 16.759], [-0.0, 1.837, 18.892], [1.608, 0.909, 19.299], [1.719, 0.845, 16.115], [-0.0, 1.837, 21.725], [-0.0, 1.837, 23.652], [1.61, 0.907, 24.174], [1.604, 0.911, 21.196], [-1.579, 4.6, 16.75], [-1.586, 4.596, 18.677], [-0.0, 3.694, 19.299], [-0.0, 3.822, 16.115], [-1.6, 4.588, 21.736], [-1.604, 4.585, 23.626], [-0.0, 3.697, 24.174], [-0.0, 3.689, 21.196], [3.182, 1.823, 16.75], [3.182, 1.831, 18.677], [4.756, 0.909, 19.299], [4.645, 0.845, 16.115], [3.182, 1.847, 21.736], [3.182, 1.853, 23.626], [4.754, 0.907, 24.174], [4.76, 0.911, 21.196], [1.579, 4.6, 16.75], [1.586, 4.596, 18.677], [3.182, 3.674, 19.235], [3.182, 3.674, 16.197], [1.6, 4.588, 21.736], [1.604, 4.585, 23.626], [3.182, 3.674, 24.217], [3.182, 3.674, 21.142], [-0.0, 1.837, 26.704], [-0.0, 1.837, 28.837], [1.608, 0.909, 29.244], [1.719, 0.845, 26.06], [-1.579, 4.6, 26.695], [-1.586, 4.596, 28.622], [-0.0, 3.694, 29.244], [-0.0, 3.822, 26.06], [3.182, 1.823, 26.695], [3.182, 1.831, 28.622], [4.756, 0.909, 29.244], [4.645, 0.845, 26.06], [1.579, 4.6, 26.695], [1.586, 4.596, 28.622], [3.182, 3.674, 29.18], [3.182, 3.674, 26.142]]}, "superlattice_after_relaxing": {"cell_A": [[6.364, 0.0, 0.0], [-3.182, 5.511, 0.0], [0.0, 0.0, 30.46]], "symbols": ["Ga", "N", "Ga", "N", "Ga", "N", "Ga", "N", "Ga", "N", "Ga", "N", "Ga", "N", "Ga", "N", "Ga", "N", "Ga", "N", "Ga", "N", "Ga", "N", "Ga", "N", "Ga", "N", "Ga", "N", "Ga", "N", "Ga", "N", "Ga", "N", "Ga", "N", "Ga", "N", "Ga", "N", "Ga", "N", "Ga", "N", "Ga", "N", "In", "N", "Al", "N", "Al", "N", "Al", "N", "Al", "N", "Al", "N", "Al", "N", "Al", "N", "Al", "N", "Al", "N", "Al", "N", "Al", "N", "Al", "N", "Al", "N", "Al", "N", "Al", "N", "In", "N", "Al", "N", "Al", "N", "Al", "N", "Al", "N", "Al", "N", "Al", "N", "Al", "N"], "positions_A": [[0.0, 1.837, 1.272], [0.0, 1.837, 3.238], [1.589, 0.92, 3.872], [1.604, 0.911, 0.668], [0.0, 1.837, 6.457], [0.0, 1.837, 8.414], [1.59, 0.919, 9.043], [1.59, 0.919, 5.83], [-0.0, 1.837, 11.642], [-0.0, 1.837, 13.616], [1.612, 0.906, 14.2], [1.588, 0.92, 11.003], [-1.596, 4.59, 1.301], [-1.594, 4.591, 3.255], [0.0, 3.672, 3.872], [0.0, 3.69, 0.668], [-1.589, 4.594, 6.458], [-1.589, 4.594, 8.416], [0.0, 3.672, 9.043], [0.0, 3.674, 5.83], [-1.596, 4.59, 11.617], [-1.601, 4.587, 13.57], [-0.0, 3.698, 14.2], [-0.0, 3.671, 11.003], [3.182, 1.843, 1.301], [3.182, 1.841, 3.255], [4.775, 0.92, 3.872], [4.76, 0.911, 0.668], [3.182, 1.835, 6.458], [3.182, 1.835, 8.416], [4.775, 0.919, 9.043], [4.774, 0.919, 5.83], [3.182, 1.843, 11.617], [3.182, 1.849, 13.57], [4.752, 0.907, 14.2], [4.775, 0.92, 11.003], [1.596, 4.59, 1.301], [1.595, 4.591, 3.255], [3.182, 3.674, 3.886], [3.182, 3.674, 0.63], [1.589, 4.594, 6.458], [1.589, 4.594, 8.416], [3.182, 3.674, 9.033], [3.182, 3.674, 5.841], [1.596, 4.59, 11.617], [1.601, 4.587, 13.57], [3.182, 3.674, 14.233], [3.182, 3.674, 10.985], [-0.0, 1.837, 16.781], [-0.0, 1.837, 18.904], [1.607, 0.909, 19.32], [1.722, 0.843, 16.144], [-0.0, 1.837, 21.743], [0.0, 1.837, 23.655], [1.611, 0.907, 24.186], [1.603, 0.911, 21.203], [-1.58, 4.599, 16.778], [-1.586, 4.596, 18.691], [-0.0, 3.693, 19.32], [-0.0, 3.825, 16.144], [-1.599, 4.588, 21.752], [-1.604, 4.585, 23.629], [-0.0, 3.697, 24.186], [-0.0, 3.689, 21.203], [3.182, 1.824, 16.778], [3.182, 1.831, 18.691], [4.757, 0.909, 19.32], [4.642, 0.843, 16.144], [3.182, 1.846, 21.752], [3.182, 1.853, 23.629], [4.753, 0.907, 24.186], [4.761, 0.911, 21.203], [1.58, 4.599, 16.778], [1.586, 4.596, 18.691], [3.182, 3.674, 19.258], [3.182, 3.674, 16.226], [1.599, 4.588, 21.752], [1.604, 4.585, 23.629], [3.182, 3.674, 24.228], [3.182, 3.674, 21.152], [0.0, 1.837, 26.712], [0.0, 1.837, 28.828], [1.608, 0.909, 29.245], [1.72, 0.844, 26.059], [-1.579, 4.6, 26.703], [-1.587, 4.595, 28.618], [0.0, 3.694, 29.245], [-0.0, 3.823, 26.059], [3.182, 1.823, 26.703], [3.182, 1.832, 28.618], [4.756, 0.909, 29.245], [4.644, 0.844, 26.059], [1.579, 4.6, 26.703], [1.587, 4.595, 28.618], [3.182, 3.674, 29.186], [3.182, 3.674, 26.14]]}, "run_times": ["r²SCAN+rVV10 relaxation of a strained layer in VASP, 2 runs (4 to 32 atoms): 84 to 1,321 s each on 16 vCPUs (Intel Xeon).", "r²SCAN and HSE06 levels of a strained layer in VASP, 2 runs (4 to 32 atoms): 319 to 940 s each on 16 vCPUs (AMD EPYC).", "r²SCAN levels of a strained layer, without and with spin–orbit coupling, in VASP, 2 runs (4 to 32 atoms): 88 to 474 s each on 16 vCPUs (AMD EPYC).", "r²SCAN relaxation of the superlattice in VASP, 2 runs (96 atoms): 2,116 to 2,228 s each on 60 vCPUs (Intel Xeon)."]}